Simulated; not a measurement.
{"property": "energy of a planar fault", "host": "Ru", "host_structure": "hcp", "fault": "I1 stacking fault on (0 0 0 1)", "condition": "−3% of normal strain", "series": ["The I1 stacking fault on (0 0 0 1) in hcp Ru, by normal strain"], "definition": "The energy is the excess over the perfect crystal, for each unit of the fault's area. The strain lies along the normal, with the plane's lattice held. Every functional's energy is at r²SCAN's constant normal stress, and counts the work done against that, which is most of the strain's effect, so their agreement on it says little.", "method": "r²SCAN, with plane waves and PAW, in a periodic cell of 13 atoms with no vacuum, and one fault in its 27 Å. The stacking defines the structure, so none was searched for. The atoms and the cell relaxed along the normal, keeping the threefold symmetry. The plane waves faded out smoothly about a cutoff of 450 eV, with Gaussian smearing of 0.2 eV, and energies are taken to zero width. It was relaxed on 23×23×3 (generalised) k-points, and its energy is on 41×41×4 (generalised). The DFT code's search for lower electronic states ran on each final structure, and included magnetic ones. PBEsol, RPBE and LDA repeated it as single points on r²SCAN's structures, at 360, 360 and 360 eV. The structures were scaled by 0.996 for PBEsol, 1.011 for RPBE and 0.990 for LDA, which brings the pure host to that functional's own volume. There is no spin–orbit coupling, and no vibration or temperature. Neighbours are listed out to 3.22 Å, or to 1.22 times the nearest one's distance if that is more.", "known_errors": "Against measured intrinsic faults in eight fcc metals, three of them from compilations, the median error was 7% (11 mJ/m²) in r²SCAN, 9% in PBEsol and 21% in RPBE. Other stackings weren't checked, nor any hcp metal but Co. Cells half as long again moved 14 faults' energies by 1.2 mJ/m² (0.5%) on average, and at most by 9 (2.5%). A metal's expansion is an estimate, corrected by the finer mesh's stress and a guessed stiffness, and can differ by 0.05 Å from its relaxed structure's. The effect of strain or of carriers hasn't been checked against measurements.", "fault_energy_mJ_per_m2": {"r2SCAN": 446, "PBEsol": 437, "RPBE": 402, "LDA": 448}, "agreement": "The methods agree on the sign. They span 46, or 11% of their mean size.", "at_the_fault_r2SCAN": {"energy_for_each_cell_of_the_plane_meV": 176.5, "area_of_that_cell_ang2": 6.33, "on_the_coarser_mesh_mJ_per_m2": 455, "expansion_along_the_normal_ang": 0.03, "layers_by_cubic_or_hexagonal_stacking": "hhhhhhchhhhhh", "nearest_inequivalent_atoms": [{"element": "Ru", "height_ang": -4.15, "stacking": "hexagonal", "neighbours_ang": "3 Ru at 2.573, 3 Ru at 2.593, 6 Ru at 2.704", "bader_charge_e": 0.01}, {"element": "Ru", "height_ang": -2.1, "stacking": "hexagonal", "neighbours_ang": "3 Ru at 2.573, 3 Ru at 2.618, 6 Ru at 2.704", "bader_charge_e": 0.0}, {"element": "Ru", "height_ang": 0.0, "stacking": "cubic", "neighbours_ang": "6 Ru at 2.618, 6 Ru at 2.704", "bader_charge_e": -0.02}]}, "perfect_crystal_r2SCAN": {"space_group": "P6_3/mmc (194)", "unstrained_cell_to_which_the_indices_refer": {"a_ang": 2.704, "b_ang": 2.704, "c_ang": 4.263, "alpha": 90.0, "beta": 90.0, "gamma": 120.0}, "bulk_modulus_at_fixed_shape_and_sites_GPa": 338, "stress_xx_yy_zz_GPa_tension_positive": [-6.4, -6.4, -23.1], "atoms": [{"element": "Ru", "neighbours_ang": "6 Ru at 2.591, 6 Ru at 2.704", "bader_charge_e": 0.0}]}, "structure_r2SCAN": {"space_group": "R-3m (166)", "cell_ang": [[2.704, 0.0, 0.0], [1.352, 2.342, 0.0], [-1.352, 0.781, 26.91]], "atoms_ang": ["Ru 0.000 0.000 -0.015", "Ru 2.704 1.561 2.051", "Ru 1.352 2.342 4.114", "Ru 2.704 1.561 6.187", "Ru 1.352 2.342 8.258", "Ru 2.704 1.561 10.303", "Ru 1.352 2.342 12.404", "Ru 1.352 0.781 14.506", "Ru 1.352 2.342 16.551", "Ru 1.352 0.781 18.621", "Ru 1.352 2.342 20.694", "Ru 1.352 0.781 22.758", "Ru 1.352 2.342 24.824"]}, "run_times": ["r²SCAN relaxation of the perfect crystal, in the DFT code (2 atoms): 19 s on 8 vCPUs (AMD EPYC).", "r²SCAN relaxation of a fault, with single points of it and of the perfect crystal, in the DFT code (13 atoms): 226 s on 16 vCPUs (AMD EPYC).", "PBEsol search for the perfect crystal's volume, in the DFT code (2 atoms): 7 s on 8 vCPUs (AMD EPYC).", "PBEsol single points on r²SCAN's structures, in the DFT code (13 atoms): 79 s on 16 vCPUs (AMD EPYC).", "RPBE search for the perfect crystal's volume, in the DFT code (2 atoms): 9 s on 8 vCPUs (AMD EPYC).", "RPBE single points on r²SCAN's structures, in the DFT code (13 atoms): 77 s on 16 vCPUs (AMD EPYC).", "LDA search for the perfect crystal's volume, in the DFT code (2 atoms): 7 s on 8 vCPUs (AMD EPYC).", "LDA single points on r²SCAN's structures, in the DFT code (13 atoms): 70 s on 16 vCPUs (AMD EPYC)."]}